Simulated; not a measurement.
{"formula": "Zn2SnS4", "space_group": "I-42m", "property": "orbital make-up of the electronic states", "method": {"name": "r²SCAN, with Löwdin's projections of the states", "program": "our DFT code", "known_error": "In our tests on 61 crystals, our DFT code and VASP agreed within 0.05 eV on a centre and 1 point on a share nine times in ten, but another choice of orbitals often changes a share by 10 to 60% of itself, and typically moves a centre by 0.1 eV, or by 0.3 for an early metal's d and 0.7 for a metal's p."}, "notes": ["Our DFT code projects the states on free atoms' orbitals, made orthogonal by Löwdin's method, and our own script averages over energy, so counts and shares are approximate.", "A shell's centre is the mean energy of the middle 80% of its filled states, over all its element's atoms, and its marks are the means around their 10% and 90% points. Its count includes its share of the bonds, so a formally empty shell has one too.", "In our tests against measurement (in arXiv:1505.05245 and arXiv:2007.11150), r²SCAN put the d states of Zn and Cd 1.6 to 3.2 eV too high.", "Energies are from the valence-band top, and states are counted down to −17 eV. A shell may have gaps between its marks, so its centre is a mean and needn't be a level. Weight in a distant band can pull a mark far out, and the centre too.", "The shares of the highest filled and the lowest empty state are means over any states that are degenerate with them. Those within 0.3 eV can differ, since a flatter band nearby can outweigh that state.", "The rest of the states lies in shells that aren't named, such as most elements' outer s, or in no orbital, as between the atoms. Most metals' empty p shells aren't projected on, so their neighbours' counts and shares take in part of that weight.", "These states are calculated without spin–orbit coupling, which would split Sn 5p.", "The remaining notes are on the crystal's structure and ground state.", "The gap in r²SCAN is typically 20 to 30% too narrow, by our tests."], "structure": {"cell": {"a": 5.428, "c": 10.711}, "sites": [["Zn", "4d", 0, 0.5, 0.25], ["Sn", "2a", 0, 0, 0], ["S", "8i", 0.2385, 0.2385, 0.3752]], "relaxed_in": "r²SCAN", "starting_structure": "a calculated one, made by putting other elements into a structure from the Materials Project or the Crystallography Open Database and relaxing it with the learned potential PET-OMat"}, "values": {"filled_shells": {"Zn 3d": {"electrons_per_atom": 10.0, "centre_eV": -6.03, "lower_mark_eV": -6.3, "upper_mark_eV": -5.2}, "Sn 5s": {"electrons_per_atom": 1.2, "centre_eV": -8.32, "lower_mark_eV": -13.3, "upper_mark_eV": -5.0}, "Sn 5p": {"electrons_per_atom": 2.0, "centre_eV": null, "lower_mark_eV": null, "upper_mark_eV": -1.9}, "S 3p": {"electrons_per_atom": 4.9, "centre_eV": -2.26, "lower_mark_eV": -5.4, "upper_mark_eV": -0.5}}, "shares_within_0.3_eV_of_the_valence_band_top_percent": {"S 3p": 92, "Zn 3d": 4, "the rest": 3}, "shares_within_0.3_eV_of_the_conduction_band_bottom_percent": {"S 3p": 41, "Sn 5s": 28, "the rest": 30}, "shares_of_the_highest_filled_state_percent": {"S 3p": 92, "Zn 3d": 5, "Sn 5p": 1, "the rest": 2}, "shares_of_the_lowest_empty_state_percent": {"S 3p": 35, "Sn 5s": 27, "the rest": 38}}, "ground_state": {"method": "r²SCAN", "program": "our DFT code", "energy_above_hull_meV_per_atom": 42, "magnetic_order": "none"}, "notes_on_the_results": {"notes": ["Part of Sn 5p lies far down, among the s bands, which pull its lower mark down to −12.5 eV, and can pull its centre too, which comes out at −5.71 eV, so neither is given as a value."]}, "run_times": {"this_property": ["Our DFT code, r²SCAN single point with density of states (7 atoms, 5×5×5 k-mesh, 12×12×12 k-mesh for the density of states): 16 s on 16 vCPUs (AMD EPYC)."]}}